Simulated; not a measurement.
{"formula": "Sr4Rh3O10", "space_group": "I4/mmm", "property": "plasma frequency and Fermi velocity", "method": {"name": "r²SCAN", "program": "The DFT code and BoltzTraP2 26.3.1", "known_error": "In our tests on 28 metals, its plasma frequencies missed the measured ones by 13% in the median and were mostly too high, most of all in the magnets Fe and FeSn, at 1.7 and 2.6 times the measured."}, "notes": ["BoltzTraP2 interpolated the bands from 245 irreducible k-points. The sums over the Fermi surface are at 300 K, without spin–orbit coupling. The plasma frequency is Drude's, unscreened. All electrons are taken to have one mean free path λ, which isn't calculated. Correlations that make electrons heavier are left out.", "These are the figures of the magnetic order that is given, and can change much with that order.", "The remaining notes are on the crystal's structure and ground state.", "Without a U, r²SCAN can turn an insulating oxide or halide with moments into a metal.", "r²SCAN can give a metal moments that are too large, or that the real one lacks, and can choose the wrong order."], "caution": "The crystal's structure or ground state is in some doubt; see the notes after the results.", "values": {"plasma_frequency_eV": 3.0, "rms_fermi_velocity_1e5_m_per_s": 2.88, "resistivity_times_mean_free_path_1e-16_ohm_m2": 17.8, "lowest_plasma_frequency_eV": 0.46, "highest_plasma_frequency_eV": 3.66, "resistivity_times_mean_free_path_along_best_axis_1e-16_ohm_m2": 12.1, "resistivity_times_mean_free_path_along_worst_axis_1e-16_ohm_m2": 269, "spin_polarisation_of_current_percent": -50}, "structure": {"cell": {"a": 3.908, "c": 28.491}, "sites": [["Sr", "4e", 0, 0, 0.2976], ["Sr", "4e", 0, 0, 0.4306], ["Rh", "2a", 0, 0, 0], ["Rh", "4e", 0, 0, 0.1421], ["O", "4c", 0, 0.5, 0], ["O", "4e", 0, 0, 0.0697], ["O", "4e", 0, 0, 0.212], ["O", "8g", 0, 0.5, 0.1393]], "relaxed_in": "r²SCAN", "starting_structure": "a calculated one from the Alexandria database"}, "ground_state": {"method": "r²SCAN", "program": "dft", "energy_above_hull_meV_per_atom": 51, "magnetic_order": "ferromagnetic", "kind_of_order_is_decided_in_this_method": false}, "notes_on_the_results": {"notes": ["The plasma frequency is 3.66 eV in the ab plane and 0.46 along c, with a root mean square of 3.00.", "The resistivity times λ is 12.1 × 10⁻¹⁶ Ω m² in the ab plane and 269 along c, with a harmonic mean of 17.8.", "The mean plasma frequency is 1.50 eV for the majority spin and 2.60 eV for the minority spin, which add in squares. In these sums the two spins have 0.04 and 0.50 states per eV and atom, with root-mean-square velocities of 5.41 and 2.58 × 10⁵ m/s. With one relaxation time, the current's spin polarisation is 50%, in favour of the minority spin.", "The remaining notes are on the crystal's structure and ground state.", "The magnetic order is undecided, since the lowest states are too close to rank with confidence.", "The ground state leaves out spin–orbit coupling, which is strong on Rh, and can change or remove the moments, and with them the order and any gap."]}, "run_times": {"this_property": ["r²SCAN single point with band energies, 5 runs (17 atoms, 392 k-points, spin-polarised): from 18 s (bands at 45 k-points) to 48 s (bands at 320 k-points) on 16 vCPUs, summing to 2.8 min.", "BoltzTraP2, band interpolation and Boltzmann transport, 3 runs (17 atoms, 23 bands): from 6 s (45 irreducible k-points) to 9 s (119 irreducible k-points) on 4 vCPUs (Intel Xeon), summing to 23 s.", "Together these used 46 vCPU-minutes."]}}